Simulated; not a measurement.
{"formula": "EuNpN3", "space_group": "Imma", "property": "Mössbauer parameters", "of": {"nucleus": "237Np"}, "method": {"name": "r²SCAN", "program": "dft", "known_error": "In our tests its isomer shifts missed 6 measured ones by 6 mm/s on average, of a range of 92."}, "notes": ["The parameters are for atoms at rest. They are calculated with harder PAW data than usual. Velocities are for the γ ray of 59.54 keV. The coupling is eQVzz, for the ground level's tabulated quadrupole moment Q of +3886 mb (Stone, IAEA, INDC(NDS)-0833, 2021).", "The isomer shift is against NpAl₂, from the density at the nucleus by a straight line that is fitted to the measured shifts of 6 sites. So few sites, of which only one is in a metal, make the known error itself unsure. The one of Np(VI) was missed by 16 mm/s when it was left out of the fit. We haven't compared this nucleus's calculated couplings with measured ones.", "Spin–orbit coupling is left out, which can move the gradients at and beside Eu and Np. In our tests it moved some heavy elements' by next to nothing, and Bi's in Bi₂Se₃ by over half.", "The gradients are those of the magnetic state, whose order, uneven filling of the orbitals or slight distortion can give a site a gradient or an asymmetry that the structure's symmetry forbids.", "The line was fitted to shifts from −57 to +35 mm/s, so one outside that range may be further off.", "The remaining notes are on the crystal's structure and ground state.", "r²SCAN can make the volume of a compound of divalent Eu 5% too small. It also binds trivalent Eu too weakly, by about 0.6 eV for each Eu atom beyond its usual error, in our test against measurement.", "A partly filled 5f shell has several states in r²SCAN, and a calculation can end in one that is up to 0.1 eV per atom above the lowest, with another gap and another ranking of the magnetic orders. In our tests, r²SCAN's volumes for metals with moments on uranium, plutonium or americium ran from 6% too small to 15% too large.", "The ground state's moments on neptunium are the spins alone, without the orbital moments that spin–orbit coupling brings. The real moments on neptunium, and their order, may be quite different, and in many such metals they vanish.", "r²SCAN can give a metal moments that are too large, or that the real one lacks, and can choose the wrong order."], "caution": "The crystal's structure or ground state is in some doubt; see the notes after the results.", "values": {"sites": {"Np": {"isomer_shift_mm_per_s": -58, "quadrupole_coupling_mm_per_s": null}}}, "structure": {"cell": {"a": 5.835, "b": 8.314, "c": 5.887}, "sites": [["Eu", "4e", 0, 0.25, 0.4861], ["Np", "4a", 0, 0, 0], ["N", "4e", 0, 0.25, 0.9011], ["N", "8g", 0.25, 0.0555, 0.25]], "relaxed_in": "r²SCAN", "starting_structure": "a calculated one, made by putting other elements into a structure from the Materials Project or the Crystallography Open Database and relaxing it with the learned potential PET-OMat"}, "ground_state": {"method": "r²SCAN", "program": "dft", "energy_above_hull_meV_per_atom": 67, "magnetic_order": "ferromagnetic"}, "notes_on_the_results": {"notes": ["At Np the calculation gives a quadrupole coupling eQVzz of −16.70 mm/s, from Vzz = −8.54 at 57° to its shortest bond (to N) and η = 0.65, with Vzz in 10²¹ V/m².", "No quadrupole coupling is given as a value, since the f shell may be partly filled, and this calculation can't be relied on for which of its orbitals are filled.", "No hyperfine field is given, since at Np it usually comes mostly from the 5f electrons' orbital moment, which needs spin–orbit coupling.", "The remaining notes are on the crystal's structure and ground state.", "Its Eu has a moment of about 6 μB, which marks it as trivalent, or nearly so. The real trivalent ion has no moment in its ground state, since its orbital moment, which is left out here, cancels its spin. r²SCAN also puts its one empty majority-spin 4f level at or just above the Fermi level, which closes any real gap or makes it far too narrow.", "r²SCAN puts europium's filled 4f states too high, which often closes a gap, and then makes its magnetic order unreliable. In that functional the crystal's electrons nearly fill whole bands, so the real one may well be a semiconductor. DFT can miss strong correlation in the 5f bands of neptunium, so the real states at the Fermi level may be quite different."]}, "run_times": {"this_property": ["r²SCAN single point with electric field gradients, 2 runs (10 atoms, spin-polarised, 800 eV cutoff): 9.7 min (11×11×11 k-mesh) and 15 min (14×14×14 k-mesh) on 16 vCPUs (Intel Xeon)."]}}